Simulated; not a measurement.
{"formula": "InSnO2F", "space_group": "P4mm", "property": "Pockels effect", "method": {"name": "r²SCAN perturbation theory for χ⁽²⁾, the Raman tensors and the Born charges, and r²SCAN+rVV10 finite displacements for the vibrations at Γ, in a clamped cell at 0 K and at low optical frequency", "program": "The DFT code, with our own scripts for combining those by Veithen, Gonze and Ghosez's formula", "known_error": "In our tests on ten bulk crystals with gaps over 1.5 eV in r²SCAN, a main entry was typically 16% from the measured one and 0.6 to 1.3 times it, but three or four times off against films of AlN and GaN, and other entries were rougher."}, "notes": ["r is in Voigt's notation, with x, y and z along a, b and c. Symmetry gives the entries that aren't listed, and all change sign in the inverted crystal.", "Each largest value is over all polarisations of the light and directions of the field. The field's sense, which isn't given, is the one that makes r positive, and its parts' signs follow that.", "A field E changes the refractive index n by −n³rE/2.", "Where a cation has a lone pair, as Pb, Bi and Sn can, r²SCAN can greatly overstate the polar distortion, as it did in PbTiO₃ and Sn₂P₂S₆.", "The values leave out spin–orbit coupling.", "The remaining notes are on the crystal's structure and ground state.", "The gap of an oxide of Zn, Cd, In or tetravalent Sn in r²SCAN+rVV10 is often half the real one."], "structure": {"cell": {"a": 3.966, "c": 4.829}, "sites": [["In", "1a", 0, 0, 0], ["Sn", "1b", 0.5, 0.5, 0.3931], ["O", "2c", 0.5, 0, 0.1491], ["F", "1a", 0, 0, 0.5771]], "relaxed_in": "r²SCAN+rVV10", "starting_structure": "a calculated one from the Open Quantum Materials Database"}, "values": {"largest_r_pm_per_V": 5.36, "largest_n3r_pm_per_V": 47.1, "largest_n3r_over_the_permittivity_along_the_field_pm_per_V": 6.19, "of_the_largest_r": {"light_polarised": "along c", "field": "along c", "electrons_part_pm_per_V": 2.78, "ions_part_pm_per_V": 2.58, "clamped_permittivity_along_the_field": 7.61, "vibrations_that_give_most": [{"frequency_cm-1": 362, "part_pm_per_V": 2.8, "kinetic_energy": "70% on O, 13% on F and 11% on In"}, {"frequency_cm-1": 464, "part_pm_per_V": -0.49, "kinetic_energy": "74% on F and 19% on O"}]}, "r_pm_per_V": {"r33": 5.36, "r51": -3.04, "r13": 0.78}, "electrons_parts_pm_per_V": {"r33": 2.78, "r51": 0.09, "r13": 0.08}, "ions_parts_pm_per_V": {"r33": 2.58, "r51": -3.13, "r13": 0.7}, "refractive_indices_for_light_polarised": {"across c": 2.146, "along c": 2.064}}, "ground_state": {"method": "r²SCAN+rVV10", "program": "dft", "energy_above_hull_meV_per_atom": 100, "magnetic_order": "none"}, "notes_on_the_results": {"notes": ["The electrons' response keeps r²SCAN's own gap, which is about 2.2 eV on its k-mesh, though a mesh can miss the band edges. The cell is clamped, as above its acoustic resonances, so the part that a piezoelectric strain adds is left out.", "The product n³r is largest for about the same light and field as r.", "The ratio of n³r to the clamped permittivity along the field is largest for about the same light and field as r."]}, "run_times": {"this_property": ["r²SCAN DFPT Raman tensors and χ⁽²⁾ with their ground state (5 atoms, 180 k-points, 448-point k-mesh for the density and further k-points of its own for the field's response): 19 s on 16 vCPUs (AMD EPYC).", "r²SCAN+rVV10 finite-difference Γ-point phonons with their ground state (5 atoms, 192 k-points): 28 s on 16 vCPUs (Intel Xeon).", "r²SCAN DFPT permittivity and Born charges with their ground state (5 atoms, 192 k-points, further k-points of its own for the field's response): 58 s on 4 vCPUs (Intel Xeon).", "Together these used 16 vCPU-minutes."]}}